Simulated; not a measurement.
{"formula": "K6Si2O7", "space_group": "P2_1/c", "property": "electronic permittivity and Born charges", "method": {"name": "HSE06 perturbation theory, with the ions held, on the structure from r²SCAN", "program": "dft", "known_error": "In our tests of HSE06 on 19 crystals without moments, the electronic permittivity was typically 2% from the measured one, and at worst 35% too low."}, "notes": ["The indices and the reflectance, at normal incidence, hold well below the gap and above the vibrations, and the polarisability is by Clausius and Mossotti's relation. A single permittivity is a mean over directions, and the single index and the reflectance follow from the mean electronic permittivity. The principal indices are listed lowest first, and the birefringence is their spread.", "Tensors have x along a and y in the plane of a and b, and a Born tensor is that of the atom at its site's listed position, with a row for each direction of the field. An element's sites are numbered in the structure's order.", "The structure's stability wasn't tested in HSE06.", "The remaining notes are on the crystal's structure and ground state.", "The gap in r²SCAN is typically 20 to 30% too narrow, by our tests."], "values": {"electronic_permittivity": 2.38, "refractive_index": 1.54, "principal_refractive_indices": [1.539, 1.542, 1.543], "birefringence": 0.005, "reflectance_below_the_gap": 0.045, "electronic_polarisability_Å3_per_formula_unit": 19.1, "electronic_permittivity_tensor": [[2.37, 0, 0], [0, 2.38, 0], [0, 0, 2.38]], "born_charges_e": [{"site": "K1", "mean": 1.13, "tensor": [[1.16, -0.07, -0.06], [-0.09, 1.09, 0.07], [-0.08, 0.07, 1.15]]}, {"site": "K2", "mean": 1.16, "tensor": [[1.09, -0.03, 0.03], [-0.03, 1.25, 0], [0.02, -0.01, 1.14]]}, {"site": "K3", "mean": 1.15, "tensor": [[1.22, 0.09, 0.01], [0.08, 1.14, 0.06], [0.03, 0.05, 1.1]]}, {"site": "Si", "mean": 2.76, "tensor": [[2.67, 0.06, 0.06], [0.05, 2.78, 0.15], [0.05, 0.15, 2.84]]}, {"site": "O1", "mean": -1.91, "tensor": [[-1.22, 0.31, -0.33], [0.31, -2.36, 1.03], [-0.36, 1.01, -2.15]]}, {"site": "O2", "mean": -1.76, "tensor": [[-1.71, 0.27, -0.13], [0.33, -2.0, 0.27], [-0.11, 0.18, -1.56]]}, {"site": "O3", "mean": -1.75, "tensor": [[-1.54, -0.06, 0.23], [-0.04, -1.57, 0.18], [0.3, 0.23, -2.13]]}, {"site": "O4", "mean": -1.75, "tensor": [[-2.28, -0.12, 0.03], [-0.15, -1.52, -0.03], [-0.03, -0.02, -1.46]]}]}, "structure": {"cell": {"a": 6.436, "b": 8.87, "c": 10.855, "beta": 124.88}, "sites": [["K", "4e", 0.1028, 0.2179, 0.2224], ["K", "4e", 0.2931, 0.5262, 0.0454], ["K", "4e", 0.4708, 0.149, 0.0857], ["Si", "4e", 0.174, 0.636, 0.6263], ["O", "2a", 0, 0, 0], ["O", "4e", 0.0054, 0.2147, 0.4346], ["O", "4e", 0.2391, 0.5818, 0.7878], ["O", "4e", 0.4279, 0.6589, 0.6287]], "relaxed_in": "r²SCAN", "starting_structure": "a measured one from the Crystallography Open Database"}, "ground_state": {"method": "r²SCAN", "program": "dft", "energy_above_hull_meV_per_atom": 0, "magnetic_order": "none"}, "run_times": {"this_property": ["HSE06 single point (30 atoms, 6 k-points): 10 s on 16 vCPUs (AMD EPYC).", "HSE06 DFPT permittivity and Born charges with their ground state (30 atoms, 6 k-points, further k-points of its own for the field's response): 62 s on 16 vCPUs (AMD EPYC).", "Together these used 19 vCPU-minutes."]}}